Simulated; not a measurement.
{"formula": "Zr2FePdSb2", "space_group": "I-42d", "property": "Mössbauer parameters", "of": {"nucleus": "57Fe"}, "method": {"name": "r²SCAN", "program": "dft", "known_error": "In our tests its isomer shifts missed 37 measured ones by 0.07 mm/s on average, and its splittings were typically a quarter off, but far more in FeSi, FeP and FeSe and where d orbitals are nearly degenerate."}, "notes": ["The parameters are for atoms at rest. Velocities are for the γ ray of 14.41 keV. The splitting has the sign of eQVzz, for the excited level's tabulated quadrupole moment Q of +160 mb (Stone, IAEA, INDC(NDS)-0833, 2021).", "The isomer shift is against α-iron, at room temperature, from the density at the nucleus by a straight line that is fitted to the measured shifts of 37 sites.", "Spin–orbit coupling is left out, which can move the gradients at and beside Sb. In our tests it moved some heavy elements' by next to nothing, and Bi's in Bi₂Se₃ by over half."], "caution": "The crystal's structure or ground state is in some doubt; see the notes after the results.", "values": {"sites": {"Fe": {"isomer_shift_mm_per_s": 0.2, "quadrupole_splitting_mm_per_s": 0.07, "Vzz_1e21_V_per_m2": 0.44, "asymmetry": 0, "Vzz_axis": "along c"}}}, "structure": {"cell": {"a": 6.241, "c": 12.358}, "sites": [["Zr", "8d", 0.2376, 0.25, 0.125], ["Fe", "4a", 0, 0, 0], ["Pd", "4b", 0, 0, 0.5], ["Sb", "8d", 0.7644, 0.25, 0.125]], "relaxed_in": "r²SCAN", "starting_structure": "a calculated one from the Open Quantum Materials Database"}, "ground_state": {"method": "r²SCAN", "program": "dft", "energy_above_hull_meV_per_atom": 0, "magnetic_order": "none"}, "notes_on_the_results": {"notes": ["By Löwdin's projections, Fe's d orbitals hold 7.15 electrons, and dxy + dx²−y² − (dxz + dyz)/2 − dz² is +0.02, with z along the axis of Vzz. These counts move charge from anions to cations, so they compare only between sites with like neighbours, and to about 0.03 electron. A positive imbalance makes Vzz more positive, but uneven p orbitals, which aren't counted, often outweigh it.", "The remaining notes are on the crystal's structure and ground state.", "Without spin–orbit coupling, a narrow gap in r²SCAN of a compound of Sb, Te, Hg or Tl can be too wide as well as too narrow."]}, "run_times": {"this_property": ["r²SCAN single point with electric field gradients (12 atoms, 147 k-points): 21 s on 4 vCPUs (AMD EPYC).", "r²SCAN single point (12 atoms, 147 k-points): 32 s on 4 vCPUs (AMD EPYC).", "Together these used 3.5 vCPU-minutes."]}}